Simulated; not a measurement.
{"formula": "Li4BiMnO6", "space_group": "C2", "property": "magnetic ground state among collinear orders", "method": {"name": "r²SCAN+U (U = 1.7 eV on Mn)", "program": "dft", "known_error": "On oxides and halides with a U in our tests, it told rightly whether a magnet has a net moment or is an antiferromagnet in 158 of 184, missed measured ordered moments by 0.3 μB on average, and gave an order to 10 of 11 that really have none. Its competing phases and elements may have used any of our builds. Put on one zero, their energies agreed within 0.13 meV per atom in nine of ten, but about one magnetic run in fifty ended in another state."}, "notes": ["The moments are spins alone, and a site's is that within a sphere whose radius is about 0.4 of its atom's shortest bond.", "A label such as O1 counts that element's sites, in the structure's order.", "The values with spin–orbit coupling rest on a further run, with no atom moved and the spins started along c. All the others leave it out.", "In our tests on oxides, the gap in r²SCAN with a U missed measured ones by 0.5 eV on average, and was about as often too wide as too narrow."], "caution": "Some of these results are doubtful; see the notes after them.", "structure": {"cell": {"a": 5.19, "b": 9.258, "c": 5.145, "beta": 107.85}, "sites": [["Li", "2a", 0, 0, 0], ["Li", "2a", 0, 0.3094, 0], ["Li", "2a", 0, 0.6696, 0], ["Li", "2b", 0, 0.1573, 0.5], ["Bi", "2b", 0, 0.4927, 0.5], ["Mn", "2b", 0, 0.8232, 0.5], ["O", "4c", 0.2344, 0.8266, 0.2765], ["O", "4c", 0.2357, 0.6556, 0.7431], ["O", "4c", 0.2492, 0.4779, 0.2552]], "relaxed_in": "r²SCAN+U (U = 1.7 eV on Mn)", "starting_structure": "a calculated one from the Open Quantum Materials Database"}, "values": {"magnetic_order": "antiferromagnetic", "kind_of_order_is_decided_in_this_method": true, "net_moment_μB_per_formula_unit": 0.0, "site_moments_μB": {"Mn": [3.33, -3.33], "O1": [0.03, -0.03], "O2": [0.03, -0.03], "O3": [0.03, -0.03]}, "with_spin_orbit": {"sizes_of_spin_moments_μB": {"Mn": 3.33}}, "without_it_on_the_same_k_points": {"sizes_of_spin_moments_μB": {"Mn": 3.33}}, "list_of_orders": [{"order": "the ground state's order (spins opposed in none of the Mn–Mn pairs at 5.14 Å, all at 5.19 Å and half at 5.31 Å)", "energy_meV_per_magnetic_atom": -5.3}, {"order": "spins opposed in all of the Mn–Mn pairs at 5.14 Å, all at 5.19 Å and half at 5.31 Å", "energy_meV_per_magnetic_atom": -4.8}, {"order": "spins opposed in all of the Mn–Mn pairs at 5.14 Å, none at 5.19 Å and all at 5.31 Å", "energy_meV_per_magnetic_atom": -2.0}, {"order": "spins opposed in none of the Mn–Mn pairs at 5.14 Å, none at 5.19 Å and all at 5.31 Å", "energy_meV_per_magnetic_atom": -1.4}, {"order": "parallel spins", "energy_meV_per_magnetic_atom": 0}]}, "ground_state": {"method": "r²SCAN+U", "program": "dft", "energy_above_hull_meV_per_atom": 88}, "notes_on_the_results": {"notes": ["By their coarse meshes of k-points, the list's energies can be several meV off.", "Spins are parallel out to 5.14 Å, and opposed in all of the Mn–Mn pairs at 5.19 Å and in half at 5.31 Å. The spins form alternating (110) layers, 4.4 Å apart.", "This is the lowest state found from six collinear starts. The list's distances and energies, per Mn, are from rougher runs with fewer k-points, on the structure relaxed from parallel spins. With the full k-points, and relaxed only where that promised a gain, this state lies 5.3 meV per Mn below parallel spins. Relaxing this order promised next to no gain, so its structure is the one to which the parallel start relaxed. The list leaves out further states, from −0.2 up.", "The electrons with a U may settle in several states, and this is the lowest that a search found in this cell."]}}